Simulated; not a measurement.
{"formula": "Zr4PtZn3", "space_group": "Pmm2", "property": "Bader charges", "method": {"name": "r²SCAN, with Bader's analysis of the density", "program": "our DFT code", "known_error": "In our tests on over 100 crystals, our DFT code's and VASP's mean charges of an element differed by 0.01 e in the median, and by about 0.3 e at most, in perchlorates, where our DFT code's match a calculation with all the electrons."}, "notes": ["Sites are numbered by element in the order of the structure's list, and are given only where an element's atoms differ by 0.05 e or more.", "A Bader charge is not an oxidation state: in a salt it's usually smaller, and in an alloy it also counts how the atoms share the space.", "Our own script averages the atoms' charges, and gives any maximum of the density on a bond between two like atoms of a non-metal or metalloid to those atoms.", "Electrons between the atoms, as in an electride, count as an atom's unless the density has a maximum there.", "The values leave out spin–orbit coupling."], "values": {"mean_charges_e": {"Zr": 1.35, "Pt": -2.03, "Zn": -1.13}, "charges_of_unlike_sites_e": {"Zr1": 1.32, "Zr2": 1.21, "Zr3": 1.3, "Zr4": 1.58, "Zn1": -1.0, "Zn2": -1.18, "Zn3": -1.2}, "mean_basin_volumes_Å3": {"Zr": 16.4, "Pt": 25.7, "Zn": 20.1}}, "structure": {"cell": {"a": 3.425, "b": 4.195, "c": 10.538}, "sites": [["Zr", "1a", 0, 0, 0], ["Zr", "1b", 0, 0.5, 0.3104], ["Zr", "1c", 0.5, 0, 0.505], ["Zr", "1d", 0.5, 0.5, 0.8008], ["Pt", "1a", 0, 0, 0.7335], ["Zn", "1b", 0, 0.5, 0.5764], ["Zn", "1c", 0.5, 0, 0.2262], ["Zn", "1d", 0.5, 0.5, 0.0797]], "relaxed_in": "r²SCAN", "starting_structure": "a calculated one from the Alexandria database"}, "ground_state": {"method": "r²SCAN", "program": "our DFT code", "energy_above_hull_meV_per_atom": 62, "magnetic_order": "none"}, "run_times": {"this_property": ["Our DFT code, r²SCAN single point with Bader charges (8 atoms, 576 k-points): 73 s on 4 vCPUs (AMD EPYC)."]}}